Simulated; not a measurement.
{"material": "amorphous SiO₂/largely crystalline HfO₂ with an oxide layer of 50% Ge and 50% Lu", "family": "dipole layers between amorphous silica and largely crystalline hafnia", "design": {"dopant": "Ge", "codopant": "Lu", "share": 50}, "added_cations_1e14_per_cm2": {"Ge": 3.63, "Lu": 3.63}, "method": "Learned potentials made this structure. NEP89 quenched the two films, and PET-MAD relaxed them, and then, with every mass set to 25 u, melted the middle of the stack at 5000 K, held it at 3200 K for 4.5 ps, cooled it to 1400 K in 9 ps and then to 100 K, and relaxed it. r²SCAN at 500 eV (PAW, Γ point, dipole correction) then relaxed it for up to 12 steps, towards 0.12 eV/Å. Atoms tagged 0 stayed where the potentials put them, and those tagged 2 moved as one body. The undoped stacks' and crystalline oxides' values were calculated beforehand in the DFT code, with the same PAW files. A threshold shift is the vacuum step of a blank, which is the same stack with a layer of HfO₂, less this stack's.", "check_against_measurements": "This method missed its check: for six elements, differences between mean shifts were 0.32 V off, where 0.25 was allowed and predicting no change gives 0.44. That supports a large change's direction, and not its size. The other quantities are unchecked. No measured shift was compared for Ge. No measured shift was compared for Lu.", "limits": "There is no silicon channel, gate metal or fixed charge, and the layer was put at the interface by hand. The potentials have no explicit long-range electrostatics. PET-MAD's energies favour large dipoles more than r²SCAN's do, so it probably exaggerates differences between layers. The slab's free faces can set its gap. The melt's height is fixed by an assumed volume for each oxide, which the added thickness mostly repeats.", "note": "This is one small glass. Its step scatters from glass to glass by 0.6 to 1.2 V, depending on the layer, so only the mean of many is a prediction. A state's shares are as the DFT code divides it among the atoms, and another division would give other shares.", "zero_of_the_shifts": "The blank only adds HfO₂ to HfO₂, which should shift nothing, yet its vacuum step lies 0.26 ± 0.05 V from that of the stack with no layer, for an unknown cause. So the zero of these shifts is unsure by about that much, and those from the blank were mostly more negative than the measured ones. This layer's mean shift is negative from the blank and positive from the stack with no layer, so the calculation doesn't show which way it moves a threshold.", "threshold_shift_of_all_cells_V": {"mean": -0.124, "standard_error": 0.075, "cells": 124, "mean_from_the_stack_with_no_layer": 0.142}, "r2SCAN": {"vacuum_step_hafnia_less_silica_eV": -0.548, "slab_gap_eV": 4.04, "highest_filled_state_shares": {"O": 0.93, "Si": 0.0, "Hf": 0.05, "Ge": 0.0, "Lu": 0.02}, "lowest_empty_state_shares": {"O": 0.55, "Si": 0.03, "Hf": 0.32, "Ge": 0.06, "Lu": 0.05}, "threshold_shift_V": -0.336, "largest_force_left_eV_per_angstrom": 0.09, "dopants": {"Ge": {"effective_coordination_number": 3.91, "oxygen_bond_angstrom": 1.747, "share_of_its_oxygens_on_Si": 0.12, "share_of_its_oxygens_on_Hf": 0.62}, "Lu": {"effective_coordination_number": 4.71, "oxygen_bond_angstrom": 2.162, "share_of_its_oxygens_on_Si": 0.12, "share_of_its_oxygens_on_Hf": 0.65}}, "Si_O_Si_bridges": 45, "oxygens_on_one_Si": 5, "O_O_bonds": 0}, "structure_from_the_learned_potentials": {"cell_angstrom": [10.5, 10.5, 29.0], "elements": "O Si O O O O Si O O O Si O O Si O O Si Si Si O O Si O O O Si Si O Si O O O Si O O Si Si O O Si O Si O Si O O O O Si Si O O Si O O Si O O Si O O O O O O O Si O O O Si O O O Hf O O O O O Hf O O Hf O O Hf O O O Hf O O O Hf O O O Hf O Hf O O O O O O O O O O O Hf O O Hf Hf Hf O O Hf O O Hf Hf Hf Hf Hf Hf Hf O O O Hf Hf Hf O O O O O O Hf O O O O O Ge Lu O Ge O O O Ge Lu Lu O O O O Ge Lu O O", "tags": "0100100010110011011101001011001101001001100010000001001000010111011011111122122211121122122121122121112221121222221121222221212221111111211112121111111111111111111111", "positions_angstrom": [[7.891, 5.193, 6.306], [9.37, 1.807, 10.342], [6.822, 0.282, 8.036], [1.609, 0.13, 7.986], [1.931, 1.426, 10.236], [0.536, 1.276, 5.865], [8.693, 3.921, 6.97], [8.406, 7.182, 8.007], [3.335, 9.359, 11.732], [0.491, 7.145, 7.899], [8.893, 4.653, 10.109], [7.835, 1.725, 9.854], [2.058, 3.404, 5.356], [9.74, 7.282, 8.946], [9.671, 6.126, 10.099], [7.073, 8.902, 9.912], [4.563, 2.6, 8.244], [2.387, 8.162, 11.264], [3.99, 6.148, 13.027], [7.454, 4.888, 10.815], [5.439, 8.671, 7.739], [9.986, 9.4, 11.105], [3.94, 5.146, 5.217], [1.858, 6.798, 5.626], [1.998, 5.158, 9.478], [4.308, 0.776, 5.916], [6.845, 5.565, 12.199], [0.818, 8.63, 11.752], [6.03, 9.64, 8.889], [7.02, 7.79, 5.833], [6.02, 9.7, 12.139], [4.224, 1.228, 11.805], [7.302, 1.797, 8.302], [9.872, 8.76, 9.625], [4.41, 7.724, 5.471], [0.564, 7.515, 6.303], [7.121, 8.666, 11.519], [9.622, 7.086, 5.675], [4.414, 2.258, 5.167], [3.186, 2.178, 10.974], [9.837, 0.514, 11.264], [1.221, 1.483, 8.788], [6.127, 2.892, 8.342], [3.434, 6.524, 5.953], [7.838, 5.226, 13.401], [3.928, 3.719, 7.29], [5.436, 10.142, 5.558], [4.317, 1.161, 7.507], [8.194, 6.815, 6.427], [3.628, 3.622, 5.701], [8.135, 2.38, 7.018], [2.93, 6.856, 11.992], [0.884, 2.815, 6.285], [3.536, 6.479, 7.563], [10.134, 1.498, 8.966], [1.424, 10.497, 6.364], [8.848, 4.271, 8.531], [2.868, 0.084, 5.628], [5.616, 8.594, 6.122], [9.616, 3.345, 10.845], [0.703, 9.109, 6.046], [6.82, 7.177, 11.916], [2.568, 3.107, 12.118], [4.862, 10.214, 9.821], [10.112, 3.799, 6.197], [4.001, 2.789, 9.734], [2.532, 6.43, 8.85], [1.507, 2.741, 7.801], [5.221, 5.278, 12.34], [8.725, 8.848, 12.038], [4.648, 10.237, 11.429], [2.482, 7.857, 9.659], [6.532, 0.817, 20.055], [0.039, 5.961, 14.813], [10.056, 0.636, 22.304], [8.308, 10.02, 22.017], [4.514, 9.244, 18.905], [6.556, 9.698, 23.828], [8.307, 7.296, 21.824], [8.304, 2.047, 21.817], [0.844, 2.107, 16.391], [3.394, 5.254, 16.317], [1.711, 3.193, 14.897], [4.805, 8.55, 23.406], [10.071, 6.069, 20.162], [1.374, 6.089, 17.88], [1.305, 8.552, 23.409], [1.304, 4.774, 22.019], [9.704, 1.122, 15.78], [4.805, 10.021, 22.014], [8.305, 3.298, 23.403], [10.13, 3.412, 19.776], [8.306, 4.771, 22.017], [0.946, 1.165, 18.265], [8.294, 7.093, 19.672], [3.056, 2.005, 23.773], [3.06, 7.256, 23.781], [6.588, 6.153, 20.226], [6.555, 5.885, 22.308], [1.912, 3.432, 17.712], [9.98, 10.204, 18.575], [2.944, 1.028, 20.137], [4.803, 4.773, 22.018], [6.552, 7.257, 23.776], [6.554, 2.006, 23.771], [2.98, 6.502, 20.054], [4.79, 3.763, 18.121], [4.802, 7.298, 21.822], [9.912, 8.516, 19.665], [4.803, 2.047, 21.817], [10.052, 2.004, 23.776], [1.305, 10.022, 22.016], [3.055, 0.636, 22.302], [1.302, 7.3, 21.827], [7.557, 3.143, 15.962], [8.426, 2.446, 19.837], [8.307, 8.55, 23.407], [3.256, 5.008, 18.433], [3.054, 9.698, 23.829], [1.302, 2.049, 21.819], [4.804, 3.298, 23.403], [10.057, 9.696, 23.832], [10.053, 7.254, 23.785], [1.047, 7.215, 19.515], [10.055, 5.888, 22.311], [1.421, 2.58, 19.738], [1.304, 3.3, 23.405], [6.557, 0.634, 22.301], [3.054, 5.888, 22.31], [6.286, 10.221, 18.271], [4.819, 1.191, 18.095], [4.485, 2.784, 14.465], [6.743, 3.408, 19.8], [1.287, 5.044, 16.028], [5.084, 7.518, 19.744], [4.991, 2.472, 19.69], [6.554, 4.446, 23.831], [4.684, 6.483, 18.148], [1.219, 9.038, 17.955], [9.869, 0.754, 20.248], [3.112, 3.679, 20.036], [10.054, 4.445, 23.833], [4.741, 6.926, 16.076], [3.053, 4.446, 23.833], [8.477, 9.419, 17.446], [6.111, 8.386, 16.765], [6.684, 0.592, 16.393], [6.897, 8.567, 19.463], [7.812, 7.995, 16.662], [5.44, 3.561, 16.143], [8.275, 7.552, 15.06], [1.751, 9.183, 16.134], [3.202, 8.297, 16.278], [4.584, 7.178, 14.083], [2.947, 5.149, 13.772], [3.07, 3.399, 13.773], [3.031, 0.088, 18.265], [8.374, 5.121, 15.468], [10.195, 3.866, 16.386], [8.354, 6.622, 17.651], [8.537, 1.364, 18.132], [2.157, 0.411, 16.147], [8.114, 1.54, 16.376], [9.929, 7.654, 13.839], [0.553, 8.862, 14.98], [6.209, 5.511, 15.854]]}, "structure_after_r2SCAN": {"cell_angstrom": [10.5, 10.5, 29.0], "elements": "O Si O O O O Si O O O Si O O Si O O Si Si Si O O Si O O O Si Si O Si O O O Si O O Si Si O O Si O Si O Si O O O O Si Si O O Si O O Si O O Si O O O O O O O Si O O O Si O O O Hf O O O O O Hf O O Hf O O Hf O O O Hf O O O Hf O O O Hf O Hf O O O O O O O O O O O Hf O O Hf Hf Hf O O Hf O O Hf Hf Hf Hf Hf Hf Hf O O O Hf Hf Hf O O O O O O Hf O O O O O Ge Lu O Ge O O O Ge Lu Lu O O O O Ge Lu O O", "tags": "0100100010110011011101001011001101001001100010000001001000010111011011111122122211121122122121122121112221121222221121222221212221111111211112121111111111111111111111", "positions_angstrom": [[7.891, 5.193, 6.306], [9.369, 1.814, 10.342], [6.822, 0.282, 8.036], [1.609, 0.13, 7.986], [1.942, 1.386, 10.22], [0.536, 1.276, 5.865], [8.693, 3.921, 6.97], [8.406, 7.182, 8.007], [3.356, 9.36, 11.728], [0.491, 7.145, 7.899], [8.894, 4.658, 10.11], [7.836, 1.734, 9.849], [2.058, 3.404, 5.356], [9.74, 7.282, 8.946], [9.674, 6.131, 10.1], [7.064, 8.876, 9.89], [4.563, 2.6, 8.244], [2.397, 8.177, 11.238], [3.935, 6.111, 12.974], [7.461, 4.896, 10.825], [5.439, 8.671, 7.739], [9.999, 9.404, 11.09], [3.94, 5.146, 5.217], [1.858, 6.798, 5.626], [1.975, 5.171, 9.453], [4.308, 0.776, 5.916], [6.8, 5.57, 12.189], [0.847, 8.67, 11.681], [6.03, 9.64, 8.889], [7.02, 7.79, 5.833], [6.038, 9.728, 12.119], [4.238, 1.253, 11.789], [7.302, 1.797, 8.302], [9.852, 8.768, 9.605], [4.41, 7.724, 5.471], [0.564, 7.515, 6.303], [7.107, 8.67, 11.495], [9.622, 7.086, 5.675], [4.414, 2.258, 5.167], [3.162, 2.174, 10.976], [9.828, 0.517, 11.254], [1.221, 1.483, 8.788], [6.127, 2.892, 8.342], [3.434, 6.524, 5.953], [7.75, 5.259, 13.431], [3.928, 3.719, 7.29], [5.436, 10.142, 5.558], [4.317, 1.161, 7.507], [8.194, 6.815, 6.427], [3.628, 3.622, 5.701], [8.135, 2.38, 7.018], [2.938, 6.838, 11.897], [0.884, 2.815, 6.285], [3.536, 6.479, 7.563], [10.133, 1.513, 8.962], [1.424, 10.497, 6.364], [8.848, 4.271, 8.531], [2.868, 0.084, 5.628], [5.616, 8.594, 6.122], [9.614, 3.351, 10.845], [0.703, 9.109, 6.046], [6.806, 7.186, 11.916], [2.433, 3.037, 12.106], [4.865, 10.22, 9.816], [10.112, 3.799, 6.197], [3.972, 2.794, 9.727], [2.527, 6.444, 8.847], [1.507, 2.741, 7.801], [5.186, 5.268, 12.285], [8.708, 8.854, 11.991], [4.651, 10.256, 11.428], [2.494, 7.885, 9.623], [6.104, 0.833, 20.05], [-0.293, 5.973, 14.941], [9.632, 0.659, 22.295], [7.884, 10.043, 22.008], [4.113, 9.262, 18.847], [6.132, 9.721, 23.82], [7.883, 7.32, 21.816], [7.88, 2.07, 21.808], [0.496, 2.081, 16.34], [3.013, 5.222, 16.322], [1.368, 3.237, 14.852], [4.381, 8.574, 23.397], [9.652, 6.097, 20.157], [0.985, 6.068, 17.936], [0.881, 8.576, 23.4], [0.88, 4.797, 22.01], [9.341, 1.074, 15.809], [4.381, 10.044, 22.005], [7.881, 3.321, 23.394], [9.713, 3.414, 19.742], [7.882, 4.795, 22.008], [0.54, 1.168, 18.218], [7.881, 7.125, 19.669], [2.633, 2.028, 23.764], [2.636, 7.28, 23.773], [6.17, 6.193, 20.212], [6.132, 5.908, 22.299], [1.542, 3.41, 17.688], [9.588, 10.207, 18.545], [2.519, 1.014, 20.114], [4.379, 4.796, 22.009], [6.128, 7.28, 23.768], [6.13, 2.029, 23.762], [2.583, 6.51, 20.074], [4.421, 3.808, 18.179], [4.378, 7.321, 21.813], [9.519, 8.538, 19.646], [4.379, 2.07, 21.808], [9.628, 2.027, 23.767], [0.881, 10.045, 22.008], [2.631, 0.659, 22.293], [0.878, 7.323, 21.818], [7.193, 3.1, 15.979], [8.017, 2.437, 19.827], [7.883, 8.573, 23.399], [2.872, 5.013, 18.469], [2.63, 9.722, 23.82], [0.878, 2.072, 21.81], [4.38, 3.321, 23.394], [9.633, 9.72, 23.824], [9.629, 7.278, 23.776], [0.639, 7.228, 19.539], [9.631, 5.911, 22.302], [0.996, 2.562, 19.725], [0.88, 3.323, 23.396], [6.133, 0.658, 22.292], [2.63, 5.911, 22.301], [5.895, 10.238, 18.246], [4.445, 1.241, 18.05], [4.133, 2.68, 14.53], [6.345, 3.419, 19.836], [0.916, 5.021, 16.133], [4.668, 7.543, 19.73], [4.6, 2.482, 19.703], [6.13, 4.469, 23.822], [4.263, 6.506, 18.144], [0.841, 9.03, 17.908], [9.479, 0.769, 20.225], [2.677, 3.674, 20.044], [9.631, 4.468, 23.824], [4.376, 6.875, 16.051], [2.629, 4.469, 23.824], [8.096, 9.395, 17.428], [5.707, 8.354, 16.759], [6.298, 0.541, 16.337], [6.494, 8.594, 19.44], [7.408, 7.984, 16.66], [5.065, 3.488, 16.21], [7.883, 7.535, 15.069], [1.367, 9.144, 16.087], [2.777, 8.184, 16.134], [4.471, 7.154, 14.046], [2.869, 5.124, 13.678], [2.784, 3.388, 13.792], [2.651, 0.12, 18.221], [8.038, 5.088, 15.575], [9.82, 3.805, 16.385], [7.958, 6.605, 17.646], [8.075, 1.311, 18.133], [1.788, 0.377, 16.098], [7.733, 1.483, 16.355], [9.527, 7.568, 13.872], [0.159, 8.865, 14.919], [5.84, 5.436, 15.876]]}, "run_times": ["melt and quench of 2 cells with the learned potential PET-MAD, 64 runs (166 atoms): 2,081 to 5,269 s each on 4 vCPUs (AMD EPYC, Intel Xeon).", "r²SCAN relaxation, 128 runs (166 atoms): 111 to 739 s each on 16 vCPUs (AMD EPYC, Intel Xeon).", "HSE06 single point, 4 runs (166 atoms): 415 to 2,049 s each on 16 vCPUs (AMD EPYC, Intel Xeon)."]}